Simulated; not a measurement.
{"formula": "Mg6RhCu2", "space_group": "P-3m1", "property": "plasma frequency and Fermi velocity", "method": {"name": "r²SCAN", "program": "The DFT code and BoltzTraP2 26.3.1", "known_error": "In our tests on 28 metals, its plasma frequencies missed the measured ones by 13% in the median and were mostly too high, most of all in the magnets Fe and FeSn, at 1.7 and 2.6 times the measured."}, "notes": ["BoltzTraP2 interpolated the bands from 1106 irreducible k-points. The sums over the Fermi surface are at 300 K, without spin–orbit coupling. The plasma frequency is Drude's, unscreened. All electrons are taken to have one mean free path λ, which isn't calculated. Correlations that make electrons heavier are left out."], "structure": {"cell": {"a": 4.558, "c": 8.533}, "sites": [["Mg", "2c", 0, 0, 0.3004], ["Mg", "2d", "1/3", "2/3", 0.09], ["Mg", "2d", "1/3", "2/3", 0.4464], ["Rh", "1a", 0, 0, 0], ["Cu", "2d", "1/3", "2/3", 0.7724]], "relaxed_in": "r²SCAN", "starting_structure": "a calculated one from the Alexandria database"}, "values": {"plasma_frequency_eV": 6.46, "rms_fermi_velocity_1e5_m_per_s": 8.85, "resistivity_times_mean_free_path_1e-16_ohm_m2": 10.7, "lowest_plasma_frequency_eV": 6.07, "highest_plasma_frequency_eV": 6.65, "resistivity_times_mean_free_path_along_best_axis_1e-16_ohm_m2": 10.2, "resistivity_times_mean_free_path_along_worst_axis_1e-16_ohm_m2": 11.7}, "ground_state": {"method": "r²SCAN", "program": "dft", "energy_above_hull_meV_per_atom": 107, "magnetic_order": "none"}, "notes_on_the_results": {"notes": ["The plasma frequency is 6.65 eV in the ab plane and 6.07 along c, with a root mean square of 6.46. On their own k-mesh, these sums have 0.35 states per eV and atom at the Fermi level.", "The resistivity times λ is 10.2 × 10⁻¹⁶ Ω m² in the ab plane and 11.7 along c, with a harmonic mean of 10.7."]}, "run_times": {"this_property": ["r²SCAN single point with band energies (9 atoms, 375 k-points, bands at 69 k-points): 17 s on 4 vCPUs (Intel Xeon).", "r²SCAN single point with band energies, 6 runs (9 atoms, 375 k-points): from 7 s (bands at 429 k-points) to 18 s (bands at 1,106 k-points) on 16 vCPUs, summing to 66 s.", "BoltzTraP2, band interpolation and Boltzmann transport, 4 runs (9 atoms, 6 bands): from 17 s (429 irreducible k-points) to 21 s (1,106 irreducible k-points) on 4 vCPUs (AMD EPYC), summing to 74 s.", "Together these used 24 vCPU-minutes."]}}